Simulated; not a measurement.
{"formula": "Ba2YCrO6", "space_group": "Fm-3m", "property": "effective masses", "method": {"name": "r²SCAN+U without spin–orbit coupling or phonons, as the bare bands' conductivity masses, averaged over each edge's carriers at 300 K", "program": "The DFT code and BoltzTraP2 26.3.1"}, "notes": ["The distance to the next band is the least at one k-point, among the states within 0.1 eV of the edge.", "The masses are averaged over magnetic domains.", "A density-of-states mass is that of one band with both spins which would hold as many carriers.", "The moments are held in their order, which a real crystal may have lost at 300 K. Another order, even of nearly the same energy, can halve or double a heavy mass.", "These masses can depend strongly on the U, and with the same U two codes differed by a quarter in one of our tests. Real carriers in such a crystal may hop as small polarons, which are left out.", "The remaining notes are on the crystal's structure and ground state.", "r²SCAN+U can choose the wrong magnetic order, or give one to a crystal that really has none."], "caution": "Some of these results are doubtful; see the notes after them.", "structure": {"cell": {"a": 8.223}, "sites": [["Ba", "8c", 0.25, 0.25, 0.25], ["Y", "4a", 0, 0, 0], ["Cr", "4b", 0.5, 0.5, 0.5], ["O", "24e", 0.2713, 0, 0]], "relaxed_in": "r²SCAN+U (U = 1 eV on Cr)", "starting_structure": "a calculated one from the Alexandria database"}, "values": {"electron_mass_mₑ": 3.2, "electron_density_of_states_mass_mₑ": 4.1, "effective_density_of_conduction_states_at_300_K_per_cm3": 2.1e+20, "conduction_bottom_at": "Γ", "distance_to_the_next_conduction_band_of_its_spin_eV": 0.0, "distance_to_the_conduction_bottom_of_the_other_spin_eV": 0.92, "hole_mass_mₑ": 5.1, "hole_density_of_states_mass_mₑ": 9.2, "effective_density_of_valence_states_at_300_K_per_cm3": 7e+20, "valence_top_at": "L", "distance_to_the_next_valence_band_of_its_spin_eV": 0.35, "distance_to_the_valence_top_of_the_other_spin_eV": 0.35}, "ground_state": {"method": "r²SCAN+U", "program": "dft", "energy_above_hull_meV_per_atom": 96, "magnetic_order": "ferromagnetic"}, "notes_on_the_results": {"notes": ["Two bands of one spin meet at the conduction bottom, to within 5 meV.", "HSE06 puts the valence top at Γ, so the holes' masses may differ from these.", "The gap of these bands, 0.53 eV, is well under HSE06's, 1.85, but HSE06 can overstate the gaps of such compounds, so either may be the nearer.", "The real crystal may be a metal, without these band edges.", "The remaining notes are on the crystal's structure and ground state.", "In our tests on oxides of tetravalent or pentavalent Cr, so narrow a gap in r²SCAN with a U was typically a quarter of HSE06's. So it may be several times too narrow, though the only one that we could set against measurement was too wide."], "on_the_method": {"known_error": "We have no test on magnets or on bands as narrow as its electrons' and holes', whose masses depend strongly on the functional and the U, and whose real carriers often hop as small polarons."}}, "run_times": {"this_property": ["r²SCAN+U single point with band energies, 5 runs (10 atoms, 8×8×8 k-mesh, spin-polarised): from 18 s (bands at 44 k-points) to 23 s (bands at 320 k-points) on 16 vCPUs (AMD EPYC), summing to 1.7 min.", "r²SCAN+U single point with band energies (10 atoms, 8×8×8 k-mesh, bands at 2 k-points, spin-polarised): 26 s on 4 vCPUs (AMD EPYC).", "BoltzTraP2, band interpolation and Boltzmann transport (10 atoms, 9 bands, 545 irreducible k-points): 9 s on 4 vCPUs (AMD EPYC).", "Together these used 29 vCPU-minutes."]}}